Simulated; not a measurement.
{"formula": "Li2CeP2", "space_group": "P-3m1", "property": "band gap", "method": {"name": "HSE06, without phonons or spin–orbit coupling, but for the values that name the coupling", "program": "dft", "known_error": "In our three tests on gaps that end in an empty f level, HSE06 without spin–orbit coupling lay 0 to 1.1 eV above the measured optical gap."}, "notes": ["The remaining notes are on the crystal's structure and ground state.", "r²SCAN leaves the 4f electron of trivalent Ce at the Fermi level, which can make an insulator a metal. A partly filled 4f shell has several states in r²SCAN, and a calculation can end in one that is up to 0.1 eV per atom above the lowest."], "caution": "The crystal's structure or ground state is in some doubt; see the notes after the results.", "values": {"band_gap_eV": 1.45, "gap_type": "indirect", "valence_top_at": "Γ", "conduction_bottom_at": "H", "least_direct_gap_eV": 1.8, "least_direct_gap_at": "L", "band_gap_with_spin_orbit_eV": 1.38}, "structure": {"cell": {"a": 4.152, "c": 6.656}, "sites": [["Li", "2d", "1/3", "2/3", 0.3787], ["Ce", "1a", 0, 0, 0], ["P", "2d", "1/3", "2/3", 0.7687]], "relaxed_in": "r²SCAN", "starting_structure": "a calculated one from the Materials Project"}, "ground_state": {"method": "r²SCAN", "program": "dft", "energy_above_hull_meV_per_atom": 10, "band_gap_eV": 0.92, "magnetic_order": "none"}, "notes_on_the_results": {"notes": ["The gap with spin–orbit coupling is HSE06's, less the 0.07 eV that the coupling takes from the gap in r²SCAN on this structure.", "The remaining notes are on the crystal's structure and ground state.", "Its Ce comes out tetravalent, with no moment, which is doubtful in a compound without N, O, F or Cl: in our tests Ce was trivalent in all 30 such compounds that had a gap and a measured structure, though most of their formulas ask for that. So the real crystal, if it exists, may have moments on Ce, and then a narrower gap or none, whatever the method's usual error."]}, "run_times": {"this_property": ["HSE06 single point with band energies (5 atoms, 196 k-points, bands at 7 k-points): 51 s on 16 vCPUs (AMD EPYC).", "r²SCAN+SOC single point with band energies (5 atoms, 196 k-points, with a search for the band edges over many further k-points): 16 s on 16 vCPUs (AMD EPYC).", "Together these used 18 vCPU-minutes.", "Of these, the runs added for a study of the band edges with spin–orbit coupling (methods run: r²SCAN+SOC) used 4.3 vCPU-minutes.", "A calculation may also rest on runs that weren't added for it."]}}